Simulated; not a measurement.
{"formula": "Ba2Cu2NiF12", "space_group": "P-1", "property": "refractive index and optical absorption", "method": {"name": "r²SCAN+U by independent particles, moved to HSE06's gap, without excitons, local fields, phonons or spin–orbit coupling", "program": "dft", "known_error": "We have no test on magnets, and in our tests on 54 other crystals with direct gaps over 1.2 eV, it missed the refractive index measured below the gap by 3% on average."}, "notes": ["HSE06 can hold up moments and open a false gap in a compound that is really a metal, as many with one d electron or a mixed valence are.", "The onsets share the error of HSE06's gap. In our tests on 44 magnetic insulators of 3d metals, HSE06 missed the measured gap, mostly an edge of absorption, by 0.7 eV on average, and was usually too wide.", "Coordinates of k are in the reciprocal axes of the conventional cell.", "The remaining notes are on the crystal's structure and ground state.", "r²SCAN+U can choose the wrong magnetic order, or give one to a crystal that really has none."], "caution": "Some of these results are doubtful; see the notes after them.", "structure": {"cell": {"a": 5.253, "b": 6.838, "c": 7.458, "alpha": 63.53, "beta": 70.82, "gamma": 73.84}, "sites": [["Ba", "2i", 0.2061, 0.2951, 0.251], ["Cu", "2i", 0.4381, 0.7214, 0.3414], ["Ni", "1a", 0, 0, 0], ["F", "2i", 0.0543, 0.7105, -0.0007], ["F", "2i", 0.1106, 0.8832, 0.2656], ["F", "2i", 0.2537, 0.4665, 0.5414], ["F", "2i", 0.3267, 0.84, 0.5426], ["F", "2i", 0.3798, 0.0358, 0.8364], ["F", "2i", 0.4737, 0.4043, 0.851]], "relaxed_in": "r²SCAN+U (U = 2.4 eV on Ni)", "starting_structure": "a guess, made by putting other elements into another crystal's structure, and relaxing or resizing it with learned potentials"}, "values": {"refractive_index_at_long_wavelengths": 1.89, "electronic_permittivity": 3.59, "refractive_index_at_589_nm": 1.41, "refractive_index_at_589_nm_by_polarisation": {"along a": 1.05, "at 45° from c": 1.35, "at 25° from b": 1.83}, "birefringence_at_long_wavelengths": 0.284, "birefringence_at_589_nm": 0.778, "abbe_number": null, "onset_of_direct_absorption_at_1_per_μm_eV": 1.54, "onset_above_band_gap_eV": 0.1, "onset_of_direct_absorption_at_10_per_μm_eV": 1.63, "direct_absorption_at_589_nm_per_μm": 8.1, "efficiency_of_an_ideal_solar_cell_0.5_μm_thick_by_direct_absorption_percent": 28.4}, "ground_state": {"method": "r²SCAN+U", "program": "dft", "energy_above_hull_meV_per_atom": 0, "magnetic_order": "ferrimagnetic", "kind_of_order_is_decided_in_this_method": false}, "notes_on_the_results": {"notes": ["Every transition is moved up by 1.01 eV, which makes the least direct gap 1.54 eV, as in HSE06. The band gap in HSE06 is 1.44 eV, and without phonons nothing is absorbed between the two.", "The transition across r²SCAN+U's least direct gap, at the zone-boundary point k = (0.5, 0.5, 0), is weak: its Kane energy 2|p|²/m is 0.09 eV, as a mean over polarisations. No transition at that point up to 3.0 eV higher has a mean Kane energy of 1 eV. But absorption is strong just above that gap, so the transition across the least direct gap doesn't describe the edge.", "Some polarisation reaches 1 per μm at 1.54 eV, and at 1.72 eV all of them do, a spread of 0.18 eV. The first polarisation lies at 56° from c and the last at 33° from b, 87° apart.", "Up to 9 eV, the mean ε₂, smoothed, has 5 peaks, of which the lowest in energy and the most prominent are 3.4 at 1.7 eV, 1.7 at 2.5 eV, 1.8 at 4.5 eV and 1.9 at 5.2 eV.", "Light of 589 nm lies above the direct gap, so the index there is the real part of a complex one, which we haven't tested and which can change fast with the wavelength. The mean index rises by 0.1767 from 656 to 486 nm, for an Abbe number of 2.3, which doesn't count, since the crystal absorbs at or near those wavelengths.", "The mean indices, the absorption, its onsets and the efficiency are from n and k averaged over the three principal polarisations, whose permittivities are the eigenvalues of the complex tensor. The electronic permittivity is the mean of those eigenvalues in the static limit, and so needn't be the mean index squared. At 589 nm the three polarisations have indices of 1.05, 1.35 and 1.82, and coefficients 4πk/λ of 11, 12 and 0.95 per μm. The onsets that are given for single polarisations are for linear ones, which needn't be these. Where the polarisations differ much, a real film or powder can be far from their mean, depending on its grains' size and orientation.", "Sunlight (AM1.5G) offers 31.2 mA/cm² above the band gap of 1.44 eV, of which a film 500 nm thick on a mirror, with no reflection at its front, absorbs 27.1 by direct transitions. With only the radiative loss of a perfect absorber with that gap, a film's efficiency would be 28.4%. That is as uncertain as the absorption near the edge.", "The shift exceeds the gap that it corrects, so the strength of the absorption near the edge is uncertain. Where that absorption is strong, the index is uncertain too, even at long wavelengths. In a magnet one shift for all transitions is crude, and those within an ion's own shell, which colour many such crystals, are missing.", "The remaining notes are on the crystal's structure and ground state.", "The magnetic order is undecided, since the lowest states are too close to rank with confidence.", "The gap depends on the order: in r²SCAN+U and on the same k-points, another state, with opposed spins and no net moment, has a gap that is 0.08 eV wider.", "The crystal has moments on Cu, which has no U, and in our tests on such compounds the gap in r²SCAN+U was typically a third of HSE06's."]}, "run_times": {"this_property": ["HSE06 single point with band energies (17 atoms, 36 k-points, bands at 8 k-points, spin-polarised): 76 s on 16 vCPUs (AMD EPYC).", "r²SCAN+U single point with independent-particle optics, 2 runs (17 atoms, 210 k-points, spin-polarised): 88 s (1 k-point for the optics, 37 empty bands) and 30 min (65 empty bands) on 16 vCPUs (AMD EPYC).", "Together these used 8.8 vCPU-hours."]}}